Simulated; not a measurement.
{"formula": "Y2RuRhAl", "space_group": "Imm2", "property": "Bader charges", "method": {"name": "r²SCAN, with Bader's analysis of the density", "program": "our DFT code", "known_error": "In our tests on over 100 crystals, our DFT code's and VASP's mean charges of an element differed by 0.01 e in the median, and by about 0.3 e at most, in perchlorates, where our DFT code's match a calculation with all the electrons."}, "notes": ["A Bader charge is not an oxidation state: in a salt it's usually smaller, and in an alloy it also counts how the atoms share the space.", "Our own script averages the atoms' charges, and gives any maximum of the density on a bond between two like atoms of a non-metal or metalloid to those atoms.", "Electrons between the atoms, as in an electride, count as an atom's unless the density has a maximum there."], "values": {"mean_charges_e": {"Y": 1.61, "Ru": -2.32, "Rh": -2.17, "Al": 1.28}, "mean_basin_volumes_Å3": {"Y": 15.7, "Ru": 29.3, "Rh": 28.1, "Al": 11.2}}, "structure": {"cell": {"a": 3.997, "b": 8.487, "c": 5.902}, "sites": [["Y", "4d", 0, 0.2994, 0], ["Ru", "2a", 0, 0, 0.2628], ["Rh", "2a", 0, 0, 0.7447], ["Al", "2b", 0, 0.5, 0.5076]], "relaxed_in": "r²SCAN", "starting_structure": "a calculated one from the Open Quantum Materials Database"}, "ground_state": {"method": "r²SCAN", "program": "our DFT code", "energy_above_hull_meV_per_atom": 0, "magnetic_order": "none"}, "run_times": {"this_property": ["Our DFT code, r²SCAN single point with Bader charges (5 atoms, 864 k-points): 20 s on 4 vCPUs (AMD EPYC)."]}}